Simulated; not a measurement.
{"property": "capture of carriers at a defect's level", "host": "wurtzite ZnO", "formula": "ZnO", "space_group": "P6_3mc", "defect": "Tc on a site of Zn", "symbol": "Tc_Zn", "level": "(+3/+2)", "series": ["Capture at the levels of Tc_Zn in wurtzite ZnO", "Capture at the (+3/+2) level of Tc_Zn in wurtzite ZnO, alone and with a neighbouring defect", "Capture at the (+3/+2) level of defects on a site of Zn in wurtzite ZnO", "Capture at the (+3/+2) level of Tc on a cation's site, in several hosts"], "method": "Every value is calculated by DFT, and not measured, in our plane-wave PAW DFT code. Each is under its method's name: the screened hybrid HSE06; DD-r²SCAN, which is r²SCAN with a share of 1/ε∞ = 0.229 of unscreened exact exchange; the middle-range hybrid HISS; or plain r²SCAN, whose gap is too narrow. The cell has 140 sites, on r²SCAN's lattice, with one mean-value k-point and smooth cutoffs centred on 510 eV (HSE06 and HISS) and 540 eV (DD-r²SCAN and r²SCAN). Each charge's start came from a search of many sites, shapes and spins in r²SCAN and HSE06. HSE06 relaxed those starts. To find two states that a downhill path joins, one charge's structure is then given the other charge and relaxed. Each method relaxed both states at those spins, and followed each along the line through the minima, with closed shells kept unpolarised. Lower electronic states were searched for at both minima's structures, and not at the other points. The points take a looser SCF tolerance than the default, which moved a test's energy by under 0.2 meV. Where the carrier leaves its orbital on the defect, the difference of the two curves is extended as a straight line. Levels have Kumagai and Oba's correction (Phys. Rev. B 89, 195205), and count from that method's own band edges. The ions beyond the cell are added, as a second vibration that a point charge displaces, to the relaxation energies, Huang–Rhys factors, light, barriers and cross-sections. Cross-sections follow Alkauskas, Yan and Van de Walle (Phys. Rev. B 90, 075202), on each method's anharmonic curves. All take HSE06's electron–phonon coupling with the bands within 26 meV of the edge, uncorrected for the cell's charge, and a point charge's Sommerfeld factor at HSE06's harmonic mean mass. That analysis is by our own code. There is no spin–orbit coupling, dispersion term, vibrational entropy or narrowing of the gap by vibrations.", "lab_check": {"result": "This kind missed most of the marks that were set before it was compared with measurements. Only its levels passed. The figures are HSE06's, mostly for Si, Ge and GaN, and no gate oxide or silicon nitride was checked.", "levels": "Passed in HSE06 and DD-r²SCAN, and missed in the other two. 55 of 57 were found, and missed by 0.13 eV on average (10% of the gap), and by up to 0.67. DD-r²SCAN's missed by 0.13, HISS's by 0.18 and r²SCAN's by 0.28. Differences within a host missed by 0.14 eV, which is 90% of their mean size, though those over 0.2 eV had the right sign in 93% of pairs. The only three in oxides (Ga₂O₃ and ZnO) were all about 0.4 eV too shallow (34 to 71% of their depth). HSE06's gaps of GaN and AlN are 8% too narrow, and the other hybrids' 5 to 16% too wide. Oxides' gaps may be further off.", "relaxation_energies": "Missed. 20 were too large by 0.17 eV on average (53% of the measured mean), as an offset and not a factor, and the other hybrids' were larger still. In GaN about 0.07 eV of that comes from how the measured ones are defined. Changes within a host were good to 28%, and those over 0.1 eV had the right sign in 96% of pairs. Ten phonon energies were 37% too low, largely as they leave out the ions beyond the cell.", "light": "Missed. All 16 energies were too low, by 0.45 eV on average (17%; DD-r²SCAN's missed by 12% and HISS's by 11%) and by up to 1.3 in ZnO, though changes over 0.2 eV within a host all had the right sign. Ten widths in GaN were within 11% on average, but their order was unreliable.", "cross_sections": "Missed badly. 30 of 44 got a value. The 16 that release under three times their relaxation energy were off by a median factor of 10, and by up to 10⁵. The other 14 were off by a median factor of about 6,000, and by up to 10¹⁰ or more, nearly all too low, as were all 7 at attractive centres.", "barriers": "Missed. The cross-sections' own had a value for only 11, which missed by 0.02 eV on average, or as much as their size. Of the 16 classical barriers on the curves, 8 were under 0.1 eV, and the rest were 0.12 to 2.3 eV. So a high barrier or a small cross-section here doesn't show that the real capture is slow."}, "known_error": "A random sample, of 69 levels of 25 defects, was repeated in HSE06 in a cell about twice as large, at one k-point. In gaps over 2 eV the levels moved by 0.3% of the gap on average, the relaxation energies by 1.5% of their mean and the barriers by 5% of theirs. In narrower gaps those were 1.3%, 7% and 27%, the last mostly in a few cases. Cross-sections typically moved under twofold, but at worst by over 10⁵ (in Ge). By the later, fuller set of those repeats, about one in nine distances between the minima, and one in seven Huang–Rhys factors, moved by 10% or more. Searching 26 crossings in all coordinates changed their barriers by about 20% of their mean, and lowered 5 by over 0.1 eV. In a small cell, VASP's HSE06 repeated 172 sums of the two relaxation energies to 0.3% of their mean in the wider gaps, and to 0.5% in the narrower. In one more it ended in another electronic state, and was 55% higher. A barrier that rests on an extended curve is rough. Searching 47 defects again, with three times the random moves, found a state that was over 0.1 eV lower at 5 of their 154 stable charges (3%), all in oxides.", "definitions": "Q is the mass-weighted distance along the straight line from the higher charge's minimum (x = 0) to the lower's (x = 1). A charge's relaxation energy is its energy at the other's structure above its own minimum. Its phonon energy is from the cell's curvature along Q about that minimum, and its Huang–Rhys factor counts the phonons in its relaxation. A barrier on the curves is the least classical energy at which the two states meet, with the carrier at its band's edge. Tunnelling or a crossing off the line can make a real activation energy far lower, and a repulsive centre's field adds to it. Marcus's is (released − λ)²/4λ, for the mean relaxation energy λ, where the two are within twofold. A capture is inverted if it releases more than the final charge's relaxation energy. Light's energies are vertical ones, between the level and that band's edge. They're given where they lie in the gap and both charges keep the carrier on the defect, and don't show that it glows. A width is at half height, for a Gaussian. It takes one vibration along the line for all those in the cell, and so is narrower than they would give wherever soft and stiff ones both take part. A cross-section is for direct capture by many phonons alone, into one final structure, and is the coefficient over √(3kT/m), with the density-of-states mass. It leaves out capture through excited or hydrogen-like states, other vibrations, Auger capture and light, so a real one can be far larger. The carrier is taken to be in its band, though many oxides trap holes by themselves. A host's atom between the sites, with an empty site beside it, has sometimes just swung aside by about 1 Å, with its bonds whole. A small v is a vacancy.", "notes_with_values_in_HSE06_unless_they_name_another_method": ["Some of these results are doubtful; see the notes after them."], "band_gap_eV": {"HSE06": 2.54, "DD-r²SCAN": 3.35, "HISS": 3.46, "r²SCAN": 1.26}, "level_above_valence_band_eV": {"HSE06": 1.31, "DD-r²SCAN": 1.74, "HISS": 1.55, "r²SCAN": 0.68}, "distance_between_the_minima_u½Å": {"HSE06": 2.07, "DD-r²SCAN": 2.07, "HISS": 2.06, "r²SCAN": 2.08}, "longest_move_of_an_atom_Å": {"HSE06": 0.09, "DD-r²SCAN": 0.09, "HISS": 0.09, "r²SCAN": 0.1}, "part_of_each_relaxation_energy_from_ions_beyond_the_cell_eV": 0.21, "states": [{"charge": 3, "net_spin_μB": 2, "structure_in_HSE06": "One Tc lies 0.31 Å from a 4-fold site of Zn, with 5 O at 1.82 to 2.11 Å. Of the host's other atoms, these have drawn apart: O–Zn from 1.98 to 3.27 Å.", "relaxation_energy_eV": {"HSE06": 0.84, "DD-r²SCAN": 0.87, "HISS": 0.93, "r²SCAN": 0.71}, "phonon_energy_meV": {"HSE06": 36, "DD-r²SCAN": 37, "HISS": 39, "r²SCAN": 32}, "Huang_Rhys_factor": {"HSE06": 20.0, "DD-r²SCAN": 21.0, "HISS": 22.0, "r²SCAN": 19.0}}, {"charge": 2, "net_spin_μB": 1, "structure_in_HSE06": "One Tc lies 0.36 Å from a 4-fold site of Zn, with 5 O at 1.84 to 2.15 Å. Of the host's other atoms, these have drawn apart: O–Zn from 1.98 to 3.10 Å.", "relaxation_is_a_rough_one_from_an_extended_curve_in": "r²SCAN", "relaxation_energy_eV": {"HSE06": 0.87, "DD-r²SCAN": 0.91, "HISS": 0.98, "r²SCAN": 0.69}, "phonon_energy_meV": {"HSE06": 36, "DD-r²SCAN": 37, "HISS": 39, "r²SCAN": 32}, "Huang_Rhys_factor": {"HSE06": 21.0, "DD-r²SCAN": 22.0, "HISS": 23.0, "r²SCAN": 18.0}}], "electron_capture": {"reaction": "Tc_Zn(+3) + e⁻ → Tc_Zn(+2)", "centre": "attractive", "energy_released_eV": {"HSE06": 1.23, "DD-r²SCAN": 1.61, "HISS": 1.91, "r²SCAN": 0.58}, "barrier_rests_on_an_extended_curve_in": "HSE06, DD-r²SCAN, HISS and r²SCAN", "barrier_on_the_curves_eV": {"HSE06": 0.04, "r²SCAN": 0.0}, "Marcus's_barrier_eV": {"HSE06": 0.04, "DD-r²SCAN": 0.14, "HISS": 0.24, "r²SCAN": 0.0}, "emitted_light_eV": {"HSE06": 0.36, "DD-r²SCAN": 0.7, "HISS": 0.93}, "its_width_at_0_K_eV": {"DD-r²SCAN": 0.48, "HISS": 0.5}, "absorbed_light_that_frees_the_carrier_eV": {"HSE06": 2.07, "DD-r²SCAN": 2.48, "HISS": 2.84}, "doubts_on_the_cross_section": "The coupling along the line is very weak, as it is where symmetry forbids it, so other vibrations, or a band just past the edge, may carry the capture. With the coupling at Tc_Zn(+3) instead, HSE06 gives 9.2e-19 cm². An attractive centre often captures much faster through its hydrogen-like states.", "direct_multiphonon_cross_section_at_300_K_cm²": {"HSE06": 1e-16, "DD-r²SCAN": 9.2e-18, "HISS": 1.1e-18, "r²SCAN": 2.3e-16}, "its_range_among_the_hybrids_in_decades": 2.0, "in_HSE06": {"coupling_eV_per_u½Å": 0.0014, "coupling_taken_at": "Tc_Zn(+2)", "Sommerfeld_factor_at_300_K": 27.0, "coefficient_at_300_K_cm³_per_s": 2.4e-09, "cross_section_cm²": {"150 K": 1.6e-16, "450 K": 8.1e-17}, "its_activation_energy_near_300_K_eV": -0.01}}, "hole_capture": {"reaction": "Tc_Zn(+2) + h⁺ → Tc_Zn(+3)", "centre": "repulsive", "energy_released_eV": {"HSE06": 1.31, "DD-r²SCAN": 1.74, "HISS": 1.55, "r²SCAN": 0.68}, "barrier_on_the_curves_eV": {"HSE06": 0.08, "r²SCAN": 0.0}, "Marcus's_barrier_eV": {"HSE06": 0.06, "DD-r²SCAN": 0.2, "HISS": 0.09, "r²SCAN": 0.0}, "emitted_light_eV": {"HSE06": 0.48, "DD-r²SCAN": 0.87, "HISS": 0.62}, "its_width_at_0_K_eV": {"DD-r²SCAN": 0.45, "HISS": 0.47}, "absorbed_light_that_frees_the_carrier_eV": {"HSE06": 2.18, "DD-r²SCAN": 2.65, "HISS": 2.53}, "doubts_on_the_cross_section": "A point charge overstates the repulsion of so heavy or weakly screened a carrier.", "direct_multiphonon_cross_section_at_300_K_cm²": {"HSE06": 2.3e-23, "DD-r²SCAN": "under 1e-24", "HISS": 8.2e-24, "r²SCAN": 1.4e-22}, "in_HSE06": {"coupling_eV_per_u½Å": 0.0012, "coupling_taken_at": "Tc_Zn(+3)", "Sommerfeld_factor_at_300_K": 7.1e-06, "coefficient_at_300_K_cm³_per_s": 2e-16, "cross_section_cm²": {"150 K": "under 1e-24", "450 K": 1.8e-22}, "its_activation_energy_near_300_K_eV": 0.14}}, "agreement_between_methods": {"the_level_lies": {"in the gap's upper half": "HSE06, DD-r²SCAN and r²SCAN", "in the gap's lower half": "HISS"}, "the_lower_barrier_on_the_curves_is": {"neither, within 0.05 eV or both too high": "HSE06 and r²SCAN", "the electron's": "DD-r²SCAN", "the hole's": "HISS"}, "the_electron's_capture_is": {"inverted": "HSE06, DD-r²SCAN and HISS", "not inverted": "r²SCAN"}, "the_hole's_capture_is": {"inverted": "HSE06, DD-r²SCAN and HISS", "not inverted": "r²SCAN"}, "range_of_λ_among_the_hybrids_as_percent_of_its_mean": 11}, "atoms_in_HSE06": {"orbital_that_takes_the_carrier": "By Löwdin's projections at x = 0.5 and one k-point, which can make like atoms differ, it has 73% on Tc1 (mostly d), 6% on O2 (mostly p) and 6% on O3 (mostly p), and 0% on the half of the atoms that is furthest from the defect.", "bonds_and_near_distances_that_change_most_Å_from_+3_to_+2": ["Zn2–O2 2.234 → 2.101", "Zn1–O3 2.233 → 2.101", "O4–Tc1 1.980 → 2.092", "Zn4–O2 2.127 → 2.045", "Zn3–O3 2.127 → 2.046", "O2–Tc1 1.824 → 1.904"], "columns": "atom | place at x = 0, in Å from the defect's middle | move to x = 1, in Å | moments at x = 0 and 1, in μB | Bader charges likewise", "nearest_atoms": ["Tc1 | 0.00 0.00 0.00 | 0.00 0.06 -0.04 | 1.51 0.81 | 2.33 2.00", "O1 | 0.00 1.81 -0.18 | 0.00 0.08 -0.04 | 0.08 0.08 | -1.12 -1.16", "O2 | -1.57 -0.91 -0.18 | -0.03 -0.04 -0.06 | 0.08 0.01 | -1.12 -1.19", "O3 | 1.57 -0.91 -0.18 | 0.03 -0.04 -0.06 | 0.08 0.01 | -1.12 -1.19", "O4 | 0.00 0.00 1.98 | 0.00 0.00 0.07 | 0.10 0.03 | -1.22 -1.25", "O5 | 0.00 0.00 -2.11 | 0.00 0.01 -0.09 | 0.02 0.01 | -1.26 -1.27", "Zn1 | 1.69 -0.98 -2.41 | 0.01 -0.01 0.07 | 0.01 0.00 | 1.31 1.31", "Zn2 | -1.69 -0.98 -2.41 | -0.01 -0.01 0.07 | 0.01 0.00 | 1.31 1.31", "Zn3 | 1.63 -2.96 0.38 | -0.01 0.06 -0.01 | 0.00 0.00 | 1.32 1.32", "Zn4 | -1.63 -2.96 0.38 | 0.01 0.06 -0.01 | 0.00 0.00 | 1.32 1.32", "Zn5 | 0.00 0.00 -5.38 | 0.00 -0.01 0.09 | 0.00 0.00 | 1.28 1.28"]}, "curves_in_HSE06": {"columns": "x | Q in u½Å | the cell's energy in eV above its own minimum, of Tc_Zn(+3) | of Tc_Zn(+2). Brackets mark a point that the curve leaves out, as one charge's electrons are changing their state there or before it, and a dash one that wasn't obtained.", "points": ["-1.89 | -3.91 | 2.611 | –", "-1.41 | -2.91 | 1.411 | –", "-0.94 | -1.94 | 0.610 | –", "-0.46 | -0.96 | 0.146 | (1.146)", "0.00 | 0.00 | 0.000 | 0.661", "0.25 | 0.52 | 0.041 | 0.372", "0.50 | 1.04 | 0.161 | 0.165", "0.75 | 1.55 | 0.357 | 0.041", "1.00 | 2.07 | 0.627 | 0.000", "1.46 | 3.03 | 1.312 | 0.139", "1.96 | 4.05 | 2.302 | 0.601", "2.46 | 5.09 | 3.506 | 1.403", "2.98 | 6.18 | 4.599 | 2.608"]}, "host_crystal": {"primitive_cell_Å": ["3.2354 0.0000 0.0000", "-1.6177 2.8020 0.0000", "0.0000 0.0000 5.2115"], "supercell_matrix": [[2, 4, -1], [1, -3, -1], [-4, -3, -1]], "nearest_image_Å": 12.4, "means_over_directions_in_r²SCAN": {"optical_permittivity": 4.36, "static_permittivity": 9.08, "mean_longitudinal_optical_phonon_meV": 70}, "masses_of_one_band_and_valley_in_HSE06": {"electron": {"density_of_states": 0.25, "harmonic_mean": 0.25}, "hole": {"density_of_states": 1.7, "harmonic_mean": 0.7}}}, "notes_on_the_results": {"notes_with_values_in_HSE06_unless_they_name_another_method": ["In the search for starts Tc_Zn(+2) had another spin within 0.1 eV, so its spin is undecided."]}, "run_times": ["HSE06 relaxation and search for lower electronic states in our DFT code (140 atoms): 568 s on 32 vCPUs (Intel Xeon).", "HSE06 relaxation and search for lower electronic states in our DFT code, 2 runs (140 atoms): 43 to 62 s each on one H100.", "HSE06 in our DFT code: both charges' relaxations, the points of both curves, and the searches for lower electronic states (140 atoms): 274 s on one H100.", "HSE06 relaxation of the perfect supercell, and band edges in the primitive cell, in our DFT code (140 atoms): 13 s on one H200.", "HSE06 electron–phonon couplings with the band edges in our DFT code (140 atoms): 143 s on one H100.", "DD-r²SCAN in our DFT code: both charges' relaxations, the points of both curves, and the searches for lower electronic states (140 atoms): 379 s on one H100.", "DD-r²SCAN relaxation of the perfect supercell, and band edges in the primitive cell, in our DFT code (140 atoms): 17 s on one H200.", "HISS in our DFT code: both charges' relaxations, the points of both curves, and the searches for lower electronic states (140 atoms): 334 s on one H100.", "HISS relaxation of the perfect supercell, and band edges in the primitive cell, in our DFT code (140 atoms): 26 s on one H200.", "r²SCAN in our DFT code: both charges' relaxations, the points of both curves, and the searches for lower electronic states (140 atoms): 1,147 s on 32 vCPUs (AMD EPYC 9755).", "r²SCAN relaxation of the perfect supercell, and band edges in the primitive cell, in our DFT code (140 atoms): 12 s on 32 vCPUs (AMD EPYC)."]}